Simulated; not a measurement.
{"formula": "TeSe3O9", "space_group": "Cc", "property": "band gap", "method": {"name": "HSE06, without phonons or spin–orbit coupling, but for the values that name the coupling", "program": "dft", "known_error": "In our tests on 150 semiconductors to which it gave 1 to 4 eV, HSE06 missed the measured gap by 0.3 eV on average, and was up to about 1 eV too narrow in ionic ones."}, "notes": ["The change that spin–orbit coupling makes to the gap is from HSE06 made self-consistent with it.", "Coordinates of k are in the reciprocal axes of the conventional cell."], "caution": "The crystal's structure or ground state is in some doubt; see the notes after the results.", "values": {"band_gap_eV": 3.66, "gap_type": "indirect", "valence_top_at": "zone-boundary point k = (0.5, 0.5, −0.5)", "conduction_bottom_at": "Γ", "least_direct_gap_eV": 3.7, "least_direct_gap_at": "Γ", "band_gap_with_spin_orbit_eV": 3.66, "least_direct_gap_with_spin_orbit_eV": 3.7}, "structure": {"cell": {"a": 12.935, "b": 8.326, "c": 10.275, "beta": 135.71}, "sites": [["Te", "4a", 0, -0.0566, 0], ["Se", "4a", 0.074, 0.2531, 0.8427], ["Se", "4a", 0.1565, 0.2922, 0.2462], ["Se", "4a", 0.3238, 0.1433, 0.6599], ["O", "4a", 0.0299, 0.4193, 0.1717], ["O", "4a", 0.0587, 0.1014, 0.1817], ["O", "4a", 0.1019, 0.0631, 0.9497], ["O", "4a", 0.2004, 0.1573, 0.6852], ["O", "4a", 0.2494, 0.2951, 0.4947], ["O", "4a", 0.3125, 0.4926, 0.3046], ["O", "4a", 0.4665, 0.2447, 0.857], ["O", "4a", 0.4593, 0.1585, 0.3363], ["O", "4a", 0.451, 0.308, 0.1063]], "relaxed_in": "r²SCAN", "starting_structure": "a calculated one from the Alexandria database"}, "ground_state": {"method": "r²SCAN", "program": "dft", "energy_above_hull_meV_per_atom": 96, "band_gap_eV": 2.68, "band_gap_with_spin_orbit_eV": 2.69, "magnetic_order": "none"}, "notes_on_the_results": {"notes": ["The remaining notes are on the crystal's structure and ground state.", "The crystal's relaxation moved far from the starting structure."]}, "run_times": {"this_property": ["HSE06 single point with band energies (26 atoms, 3×3×3 k-mesh, bands at 5 k-points): 53 s on 16 vCPUs (AMD EPYC).", "HSE06 single point (26 atoms, 12 k-points): 32 s on 16 vCPUs (AMD EPYC).", "HSE06+SOC single point (26 atoms, 12 k-points): 2.2 min on 16 vCPUs (AMD EPYC 9R45).", "Together these used 57 vCPU-minutes."]}}